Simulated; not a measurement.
{"formula": "Cs3UCl6", "space_group": "P2_1/c", "property": "magnetic ordering temperature, exchange couplings and magnons", "method": {"name": "r²SCAN+U (U = 1 eV on uranium) fit to collinear orders' energies, with a classical Monte Carlo", "program": "The DFT code and UppASD 6.0.2", "known_error": "Our tests had too few crystals with such spins to give its error."}, "notes": ["These values belong to the calculated collinear order, which may well not be the real one, and another order would have others.", "The couplings are from the energies of collinear orders, with the relaxed crystal held. 13 runs were made, in cells of up to 40 atoms. The k-meshes have 8 to 12 points.", "The remaining notes are on the crystal's structure and ground state.", "The ground state's moments on uranium are the spins alone, without the orbital moments that spin–orbit coupling brings. The real moments on uranium, and their order, may be quite different, or they may vanish.", "In our tests on UO₂, CeO₂ and CeF₃, the gap in r²SCAN+U was about 1 to 3 eV too narrow (against the measured gaps in Chen and Kaltsoyannis, J. Phys. Chem. C 126, 11426, 2022; Lukens et al., Chemical Science, 2023; and Itoh et al., Journal of Luminescence, 2009).", "With spin–orbit coupling a gap in r²SCAN+U is usually too narrow, so it needn't be nearer the real one than the gap without.", "r²SCAN+U can choose the wrong magnetic order, or give one to a crystal that really has none."], "caution": "Some of these results are doubtful; see the notes after them.", "structure": {"cell": {"a": 8.092, "b": 8.671, "c": 13.822, "beta": 123.63}, "sites": [["Cs", "2a", 0, 0, 0], ["Cs", "4e", 0.2161, 0.0687, 0.7433], ["U", "2d", 0.5, 0, 0.5], ["Cl", "4e", 0.175, 0.1729, 0.453], ["Cl", "4e", 0.2623, 0.7366, 0.4266], ["Cl", "4e", 0.3973, 0.0571, 0.276]], "relaxed_in": "r²SCAN+U (U = 1 eV on uranium)", "starting_structure": "a calculated one from the Alexandria database"}, "values": {"curie_temperature_K": null}, "ground_state": {"method": "r²SCAN+U", "program": "dft", "energy_above_hull_meV_per_atom": 16, "magnetic_order": "ferromagnetic", "kind_of_order_is_decided_in_this_method": false}, "notes_on_the_results": {"notes": ["The fit is too poor for any of the figures below to be given as a value. Such a misfit comes from couplings of more than two spins, from orbitals that are filled differently in different orders, or from longer couplings than could be fitted.", "They are fitted to E = −Σ J e·e over pairs of unit vectors, so a positive J favours parallel spins. There are 4 couplings, out to 8.7 Å, which take in those of longer bonds. Of the couplings, 2 are too small to tell from none, and taken as none. The fit misses the energies by 0.00 meV per spin, where those energies span 0.01 meV per spin. The spins are U 3.0 μB, by the orders' net moments. Spin–orbit coupling is left out, and the functional describes the f moments of U badly, so what follows may be far from the truth.", "No coupling reaches 0.01 meV, so its spins are as good as free, and there are no values.", "The remaining notes are on the crystal's structure and ground state.", "The crystal lies 16 meV per atom above another structure of this formula, one built by analogy with a form of Cs₃PrCl₆, in space group C2/c.", "The magnetic order is undecided, since the lowest states are too close to rank with confidence. The spins lie 8.1 Å or more apart and hardly couple, so they would be paramagnetic at all but the lowest temperatures."]}, "run_times": {"this_property": ["r²SCAN+U single point, 12 runs (spin-polarised): from 28 s (20 atoms, 12 k-points) to 2.2 min (40 atoms, 9 k-points) on 16 vCPUs, summing to 14 min.", "r²SCAN+U single point (20 atoms, 12 k-points, spin-polarised): 93 s on 4 vCPUs (Intel Xeon).", "Together these used 3.9 vCPU-hours."]}}